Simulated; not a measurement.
{"series": "Exchange of X in TeX2 with HF, in the gas", "what_changes": "the ligand X", "about": "These values are gathered from the members' own records, and the series may have further members that aren't given here. A pair of members is compared in the methods that have both. The methods disagree on it if two put it in opposite orders, each by more than any stated margin, and it's otherwise too close to tell if one is within that margin. Signs are counted likewise. A percentage is null where the mean size is within the margin. Agreement between methods doesn't show that they're right.", "quantities": [{"quantity": "the reaction's enthalpy at 298 K, in kJ/mol", "methods_and_checks": ["Single points, in Gaussian bases, on PBE0-D3(BJ) structures, with shared vibrational and spin–orbit terms. CCSD(T) is in a triple-zeta basis, with MP2's correction to quadruple zeta. A member may never have been made. The check that follows covers only the members that are marked as within it. On 30 measured exchange enthalpies (nearly all the mean, per ligand, of replacing all of a centre's halides, methyls or hydrides with HF or water), ωB97M-V is off by a mean of 5 kJ/mol (11%), and passes the marks that were set beforehand."], "members": [{"member": "TeEt2 (X = Et)", "ωB97M-V": 0.7, "PBE0-D3(BJ)": 10.5, "r²SCAN-D4": -1.6, "ωB97M(2)": 6.0, "CCSD(T)": 17.9}, {"member": "Te(iPr)2 (X = iPr, isopropyl)", "ωB97M-V": 4.1, "PBE0-D3(BJ)": 13.3, "r²SCAN-D4": 1.9, "ωB97M(2)": 10.8, "CCSD(T)": 23.1}, {"member": "Te(tBu)2 (X = tBu, tert-butyl)", "ωB97M-V": -6.2, "PBE0-D3(BJ)": 2.7, "r²SCAN-D4": -9.3, "ωB97M(2)": 1.1, "CCSD(T)": 14.2}, {"member": "Te(SiMe3)2 (X = SiMe3, trimethylsilyl)", "ωB97M-V": 117.9, "PBE0-D3(BJ)": 133.8, "r²SCAN-D4": 117.6, "ωB97M(2)": 124.6, "CCSD(T)": 134.9}], "agreement": {"margin": 4.0, "all methods": {"on_each_member's_sign": {"agree": 1, "disagree": 1, "too_close_to_tell": 2}, "on_each_pair's_order": {"agree": 4, "disagree": 0, "too_close_to_tell": 2}}, "PBE0-D3(BJ) against ωB97M-V": {"on_each_member's_sign": {"agree": 2, "disagree": 0, "too_close_to_tell": 2}, "on_each_pair's_order": {"agree": 5, "disagree": 0, "too_close_to_tell": 1}, "mean_difference": 11.0, "mean_absolute_difference_as_percent_of_the_mean_size": 34.0, "mean_absolute_difference_in_changes_between_members_as_percent_of_their_mean_size": 5.7}, "r²SCAN-D4 against ωB97M-V": {"on_each_member's_sign": {"agree": 2, "disagree": 0, "too_close_to_tell": 2}, "on_each_pair's_order": {"agree": 5, "disagree": 0, "too_close_to_tell": 1}, "mean_difference": -1.98, "mean_absolute_difference_as_percent_of_the_mean_size": 6.1, "mean_absolute_difference_in_changes_between_members_as_percent_of_their_mean_size": 2.3}, "ωB97M(2) against ωB97M-V": {"on_each_member's_sign": {"agree": 2, "disagree": 0, "too_close_to_tell": 2}, "on_each_pair's_order": {"agree": 5, "disagree": 0, "too_close_to_tell": 1}, "mean_difference": 6.5, "mean_absolute_difference_as_percent_of_the_mean_size": 20.2, "mean_absolute_difference_in_changes_between_members_as_percent_of_their_mean_size": 1.6}, "CCSD(T) against ωB97M-V": {"on_each_member's_sign": {"agree": 2, "disagree": 1, "too_close_to_tell": 1}, "on_each_pair's_order": {"agree": 4, "disagree": 0, "too_close_to_tell": 2}, "mean_difference": 18.4, "mean_absolute_difference_as_percent_of_the_mean_size": 57.1, "mean_absolute_difference_in_changes_between_members_as_percent_of_their_mean_size": 3.2}}}, {"quantity": "the saddle point's enthalpy over the separate reactants at 298 K, in kJ/mol", "methods_and_checks": ["Single points, in Gaussian bases, on PBE0-D3(BJ) structures, with shared vibrational and spin–orbit terms. CCSD(T) is in a triple-zeta basis, with MP2's correction to quadruple zeta. A member may never have been made. The check that follows covers only the members that are marked as within it. A check on 9 measured activation energies (of β-hydride elimination from alkyls of B, Al and Ga, and of the decay of SiH4, Si2H6 and GeH4) missed its marks, as only 5 gave a saddle in PBE0. With ωB97M-V added for such saddles, 9 of the same cases give one, and ωB97M-V is off by a mean of 10 kJ/mol (6.3%), and most on Si2H6, whose saddle lies under its products. Its changes between like molecules are 83% off, and too few are clear for a verdict. Any complex of the two reactants isn't calculated here. Where a Lewis acid meets a base such as NH3 or H2O, the barrier from their complex can be higher by 100 kJ/mol or more."], "members": [{"member": "TeEt2 (X = Et)", "ωB97M-V": 208.5, "PBE0-D3(BJ)": 201.4, "r²SCAN-D4": 186.9, "ωB97M(2)": 217.6, "CCSD(T)": 227.2}, {"member": "Te(iPr)2 (X = iPr, isopropyl)", "ωB97M-V": 208.9, "PBE0-D3(BJ)": 200.3, "r²SCAN-D4": 183.7, "ωB97M(2)": 216.6, "CCSD(T)": 225.4}, {"member": "Te(tBu)2 (X = tBu, tert-butyl)", "ωB97M-V": 199.8, "PBE0-D3(BJ)": 189.4, "r²SCAN-D4": 167.9, "ωB97M(2)": 206.3, "CCSD(T)": 213.0}], "agreement": {"margin": 4.0, "all methods": {"on_each_member's_sign": {"agree": 3, "disagree": 0}, "on_each_pair's_order": {"agree": 2, "disagree": 0, "too_close_to_tell": 1}}, "PBE0-D3(BJ) against ωB97M-V": {"on_each_member's_sign": {"agree": 3, "disagree": 0}, "on_each_pair's_order": {"agree": 2, "disagree": 0, "too_close_to_tell": 1}, "mean_difference": -8.7, "mean_absolute_difference_as_percent_of_the_mean_size": 4.2, "mean_absolute_difference_in_changes_between_members_as_percent_of_their_mean_size": 36.3}, "r²SCAN-D4 against ωB97M-V": {"on_each_member's_sign": {"agree": 3, "disagree": 0}, "on_each_pair's_order": {"agree": 2, "disagree": 0, "too_close_to_tell": 1}, "mean_difference": -26.2, "mean_absolute_difference_as_percent_of_the_mean_size": 12.8, "mean_absolute_difference_in_changes_between_members_as_percent_of_their_mean_size": 113.2}, "ωB97M(2) against ωB97M-V": {"on_each_member's_sign": {"agree": 3, "disagree": 0}, "on_each_pair's_order": {"agree": 2, "disagree": 0, "too_close_to_tell": 1}, "mean_difference": 7.77, "mean_absolute_difference_as_percent_of_the_mean_size": 3.8, "mean_absolute_difference_in_changes_between_members_as_percent_of_their_mean_size": 28.6}, "CCSD(T) against ωB97M-V": {"on_each_member's_sign": {"agree": 3, "disagree": 0}, "on_each_pair's_order": {"agree": 2, "disagree": 0, "too_close_to_tell": 1}, "mean_difference": 16.1, "mean_absolute_difference_as_percent_of_the_mean_size": 7.8, "mean_absolute_difference_in_changes_between_members_as_percent_of_their_mean_size": 60.4}}}]}